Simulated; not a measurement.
{"formula": "Fe4O5F3", "space_group": "P1", "property": "relaxed structure and formation energy", "method": {"name": "r²SCAN+U (U = 2.5 eV on Fe)", "program": "dft", "known_error": "On oxides and halides with a U in our tests, it missed measured formation enthalpies by 0.03 eV per atom and volumes by 1% on average. Its competing phases and elements may have used any of our builds. Put on one zero, their energies agreed within 0.13 meV per atom in nine of ten, but about one magnetic run in fifty ended in another state."}, "notes": ["A learned potential took the relaxation's first steps, and DFT finished it. No distortion of lower symmetry was looked for, except any that an order of spins or orbitals brings, so the crystal may be unstable against one.", "The hull is built from a list of measured and predicted phases of these elements, in the same method. Most of those were relaxed by a learned potential and then loosely by DFT, which in a few left the potential's cell as it was.", "The energies of the metals with a U, and of O₂, F₂ and Cl₂, each have a shift that is fitted to measured formation enthalpies.", "In our tests on fluorides of Cr and Co, the method favoured the metal's higher valence by about 0.2 eV per metal atom, which bears on the energy above the hull.", "A label such as Fe1 counts that element's sites, in the structure's order.", "The formation energy is relative to Fe's fitted energy, O₂'s fitted energy and F₂'s fitted energy.", "In our tests on oxides, the gap in r²SCAN with a U missed measured ones by 0.5 eV on average, and was about as often too wide as too narrow.", "r²SCAN+U can choose the wrong magnetic order, or give one to a crystal that really has none."], "caution": "Some of these results are doubtful; see the notes after them.", "values": {"formation_energy_eV_per_atom": -1.87, "energy_above_hull_meV_per_atom": 74, "band_gap_eV": 0.45, "gap_is_direct": false, "least_direct_gap_eV": 0.83, "density_g_per_cm3": 4.64, "volume_Å3_per_atom": 10.75, "magnetic_order": "ferrimagnetic", "kind_of_order_is_decided_in_this_method": true, "net_moment_μB_per_formula_unit": 0.0, "dimensions_of_bonding": 3, "is_polar": true, "nearest_neighbours_Å": {"Fe–O": 1.82, "Fe–F": 1.99}, "neighbours": {"Fe1 and Fe6": "4 O at 1.82 to 1.93 Å and 2 F at 2.08 to 2.10 Å [FeO₄F₂ octahedron, uneven bonds, angles 80 to 99°]", "Fe2, Fe3 and Fe8": "3 O at 1.87 to 1.98 Å and 3 F at 1.99 to 2.07 Å [FeO₃F₃ octahedron, angles 81 to 100°]", "Fe4": "5 O (3 at 1.96, 1 at 2.01 and 1 at 2.04 Å) and 1 F at 2.34 Å [FeO₅F octahedron, uneven bonds, angles 74 to 105°]", "Fe5 and Fe7": "4 O at 1.87 to 2.03 Å and 2 F at 2.07 to 2.30 Å [FeO₄F₂ octahedron, uneven bonds, angles 78 to 103°]", "O1, O3 and O4": "3 Fe at 1.82 to 2.03 Å", "O2, O6, O9 and O10": "3 Fe at 1.86 to 1.96 Å", "O5 and O8": "3 Fe at 1.85 to 1.97 Å", "O7": "3 Fe (1 at 1.92, 1 at 1.93 and 1 at 2.04 Å)", "F1, F3 and F6": "3 Fe at 2.00 to 2.08 Å", "F2": "3 Fe (1 at 2.01, 1 at 2.02 and 1 at 2.30 Å, the nearest two 99° apart)", "F4": "3 Fe (1 at 1.99, 1 at 2.10 and 1 at 2.22 Å)", "F5": "3 Fe (1 at 2.03, 1 at 2.04 and 1 at 2.34 Å, the nearest two 91° apart)"}, "shortest_distances_of_other_pairs_Å": {"Fe–Fe": 2.91}, "lowest_mixture_of_other_formulas": [{"formula": "Fe2O3", "space_group": "R-3c", "share_of_atoms": 0.625, "formation_energy_eV_per_atom": -1.703, "structure_is_from": "the Materials Project"}, {"formula": "FeF3", "space_group": "R-3c", "share_of_atoms": 0.333, "formation_energy_eV_per_atom": -2.638, "structure_is_from": "the Materials Project"}, {"formula": "O2", "share_of_atoms": 0.042}], "energy_above_that_mixture_meV_per_atom": 74}, "structure": {"cell": {"a": 4.654, "b": 5.968, "c": 9.317, "alpha": 89.34, "beta": 85.74, "gamma": 89.21}, "sites": [["Fe", "1a", 0, 0, 0], ["Fe", "1a", 0.0025, 0.5045, 0.5139], ["Fe", "1a", 0.0125, 0.9912, 0.5096], ["Fe", "1a", 0.4546, 0.7538, 0.2364], ["Fe", "1a", 0.4787, 0.7526, 0.7307], ["Fe", "1a", 0.4996, 0.2524, 0.2576], ["Fe", "1a", 0.5494, 0.2353, 0.7687], ["Fe", "1a", 0.9715, 0.5, 0.0129], ["O", "1a", 0.1655, 0.758, 0.0942], ["O", "1a", 0.2015, 0.7446, 0.595], ["O", "1a", 0.2958, 0.4868, 0.3488], ["O", "1a", 0.2886, -0.004, 0.8572], ["O", "1a", 0.3074, 0.0142, 0.3475], ["O", "1a", 0.6809, 0.4939, 0.1625], ["O", "1a", 0.7016, 0.0117, 0.1543], ["O", "1a", 0.6978, 0.4916, 0.6597], ["O", "1a", 0.7044, -0.0027, 0.6533], ["O", "1a", 0.8197, 0.2419, 0.9152], ["F", "1a", 0.204, 0.2569, 0.1007], ["F", "1a", 0.2018, 0.2458, 0.6059], ["F", "1a", 0.2953, 0.4962, 0.8568], ["F", "1a", 0.7804, 0.7415, 0.9044], ["F", "1a", 0.8069, 0.751, 0.4033], ["F", "1a", 0.8066, 0.2497, 0.4094]], "relaxed_in": "r²SCAN+U (U = 2.5 eV on Fe)", "before_relaxation": {"source": "a calculated one from the Materials Project", "space_group": "P1", "cell": {"a": 4.744, "b": 6.06, "c": 9.474, "alpha": 89.8, "beta": 85.83, "gamma": 89.77}, "sites": [["Fe", "1a", 0, 0, 0], ["Fe", "1a", 0.0055, 0.5072, 0.5133], ["Fe", "1a", 0.0169, 0.9922, 0.5093], ["Fe", "1a", 0.454, 0.7527, 0.2376], ["Fe", "1a", 0.4845, 0.7576, 0.7337], ["Fe", "1a", 0.5003, 0.2504, 0.2587], ["Fe", "1a", 0.5517, 0.2401, 0.7681], ["Fe", "1a", 0.974, 0.5011, 0.0132], ["O", "1a", 0.1659, 0.7524, 0.0941], ["O", "1a", 0.1974, 0.748, 0.5961], ["O", "1a", 0.3002, 0.4928, 0.3511], ["O", "1a", 0.3046, 0.0003, 0.8524], ["O", "1a", 0.3059, 0.0081, 0.3493], ["O", "1a", 0.6772, 0.4963, 0.1612], ["O", "1a", 0.687, 0.0054, 0.1551], ["O", "1a", 0.6959, 0.4962, 0.6602], ["O", "1a", 0.7072, 0.0015, 0.6537], ["O", "1a", 0.8203, 0.2486, 0.9154], ["F", "1a", 0.1942, 0.2541, 0.1031], ["F", "1a", 0.198, 0.2504, 0.6028], ["F", "1a", 0.2983, 0.4991, 0.8557], ["F", "1a", 0.7912, 0.7446, 0.9039], ["F", "1a", 0.8102, 0.7508, 0.4066], ["F", "1a", 0.8134, 0.2501, 0.4112]]}}, "notes_on_the_results": {"notes": ["Through its 3 to 5 O and 1 to 3 F, each Fe shares edges with 2 Fe, and corners with 8 Fe (Fe–O/F–Fe 123 to 135°).", "Another structure of this formula, one from the Materials Project in space group Amm2, lies 8 meV per atom below the crystal. That structure has a formation energy of −1.878 eV per atom and 10.9 Å³ per atom, and is listed with 12 atoms in its primitive cell. On its own mesh of k-points, that structure's gap is 0.5 eV in r²SCAN+U (a full calculation may find another magnetic order, and a gap that differs by about 1 eV).", "Occupations of the d shells' natural orbitals, out of 1 for each spin, with U = 2.5 eV on Fe: Fe1, majority 0.99 × 4, 0.70 and minority 0.40, 0.21, 0.20, 0.19, 0.11; Fe2, majority 1.00, 0.99 × 3, 0.98 and minority 0.27, 0.19, 0.14, 0.12, 0.06; Fe3, majority 1.00, 0.99 × 3, 0.98 and minority 0.28, 0.19, 0.14, 0.11, 0.06; Fe4, majority 1.00, 0.99 × 3, 0.97 and minority 0.29, 0.21, 0.12, 0.11, 0.07. Other sites are left out.", "The electrons with a U may settle in several states, and this is the lowest that a search found in this cell.", "The band gap is indirect, from the zone-boundary point k = (0.5, 0, 0.5) to the zone-boundary point k = (0, 0.5, 0.5). Both edges of the gap belong to the spin of the negative moments. The least direct gap within one spin lies at a point near k = (0.45, −0.33, 0.46). Here k is in the reciprocal axes of the conventional cell."]}, "run_times": {"relaxation_and_ground_state": ["The learned potential PET-OMat, first guess at the structure, which DFT may not use (24 atoms): 9 s on 4 vCPUs (AMD EPYC).", "r²SCAN+U single point, 62 runs: from 10 s (24 atoms, 24 k-points, spin-polarised, light settings) to 72 s (24 atoms, 192 k-points, spin-polarised) on 16 vCPUs, summing to 30 min.", "r²SCAN+U search for the lowest filling of the orbitals, 2 runs (24 atoms, 12 k-points, spin-polarised, light settings): 27 s to 4.6 min each on 4 vCPUs (AMD EPYC).", "r²SCAN+U relaxation, 7 runs (spin-polarised): from 65 s (24 atoms, 72 k-points, 7 steps) to 3.6 min (48 atoms, 80 k-points, 8 steps) on 16 vCPUs (AMD EPYC), summing to 16 min.", "r²SCAN+U single point with band energies, 3 runs (24 atoms, 144 k-points, spin-polarised): from 52 s (bands at 30 k-points) to 2.1 min (bands at 254 k-points) on 16 vCPUs (AMD EPYC), summing to 4.0 min.", "Together these used 14 vCPU-hours."]}}